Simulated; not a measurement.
{"formula": "AgSe", "space_group": "C2/c", "property": "Bader charges", "method": {"name": "r²SCAN, with Bader's analysis of the density", "program": "our DFT code", "known_error": "In our tests on over 100 crystals, our DFT code's and VASP's mean charges of an element differed by 0.01 e in the median, and by about 0.3 e at most, in perchlorates, where our DFT code's match a calculation with all the electrons."}, "notes": ["A Bader charge is not an oxidation state: in a salt it's usually smaller, and in an alloy it also counts how the atoms share the space.", "Our own script averages the atoms' charges, and gives any maximum of the density on a bond between two like atoms of a non-metal or metalloid to those atoms.", "Electrons between the atoms, as in an electride, count as an atom's unless the density has a maximum there."], "values": {"mean_charges_e": {"Ag": 0.4, "Se": -0.4}, "mean_basin_volumes_Å3": {"Ag": 19.8, "Se": 25.3}}, "structure": {"cell": {"a": 6.423, "b": 4.468, "c": 6.557, "beta": 106.67}, "sites": [["Ag", "4c", 0.25, 0.25, 0], ["Se", "4e", 0, 0.1225, 0.25]], "relaxed_in": "r²SCAN", "starting_structure": "a calculated one from the Alexandria database"}, "ground_state": {"method": "r²SCAN", "program": "our DFT code", "energy_above_hull_meV_per_atom": 26, "magnetic_order": "none"}, "run_times": {"this_property": ["Our DFT code, r²SCAN single point with Bader charges (4 atoms, 2,592 k-points): 15 s on 16 vCPUs (AMD EPYC)."]}}